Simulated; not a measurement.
{"formula": "NiPdB", "space_group": "P2_1/m", "property": "relaxed structure and formation energy", "method": {"name": "r²SCAN", "program": "dft", "known_error": "On alloys and other crystals with few anions or none in our tests, it missed measured formation enthalpies by 0.05 eV per atom and volumes by 1.5% on average. Its competing phases and elements may have used any of our builds. Put on one zero, their energies agreed within 0.13 meV per atom in nine of ten, but about one magnetic run in fifty ended in another state."}, "notes": ["A learned potential took the relaxation's first steps, and DFT finished it. No distortion of lower symmetry was looked for, except any that an order of spins or orbitals brings, so the crystal may be unstable against one.", "The hull is built from a list of measured and predicted phases of these elements, in the same method. Most of those were relaxed by a learned potential and then loosely by DFT, which in a few left the potential's cell as it was.", "In our tests the cohesive energies of 22 transition metals missed by 0.4 eV per atom on average, and a compound carries its elements' errors in proportion.", "The states at the Fermi level are averaged over about 0.1 eV.", "Our list of phases has no other structure of this formula, so none was compared."], "values": {"formation_energy_eV_per_atom": -0.199, "energy_above_hull_meV_per_atom": 83, "cohesive_energy_eV_per_atom": 5.18, "band_gap_eV": 0.0, "states_at_fermi_level_per_eV_per_atom": 0.45, "unenhanced_sommerfeld_coefficient_mJ_per_K2_per_mol_of_atoms": 1.06, "density_g_per_cm3": 9.27, "volume_Å3_per_atom": 10.5, "magnetic_order": "none", "dimensions_of_bonding": 3, "is_polar": false, "nearest_neighbours_Å": {"B–B": 1.87, "Ni–B": 2.02, "Pd–B": 2.24}, "neighbours": {"Ni": "4 B (2 at 2.02, 1 at 2.07 and 1 at 2.13 Å), 2 Ni at 2.47 Å and 6 Pd at 2.59 to 2.80 Å", "Pd": "3 B (2 at 2.24 and 1 at 2.31 Å), 6 Ni at 2.59 to 2.80 Å and 6 Pd (2 at 2.91, 2 at 2.98 and 2 at 3.00 Å)", "B": "2 B at 1.87 Å, 4 Ni (2 at 2.02, 1 at 2.07 and 1 at 2.13 Å) and 3 Pd (2 at 2.24 and 1 at 2.31 Å)"}, "lowest_mixture_of_other_formulas": [{"formula": "Ni2B", "space_group": "I4/mcm", "share_of_atoms": 0.5, "formation_energy_eV_per_atom": -0.288, "structure_is_from": "the Materials Project"}, {"formula": "Pd2B", "space_group": "Pnnm", "share_of_atoms": 0.5, "formation_energy_eV_per_atom": -0.277, "structure_is_from": "the Materials Project"}], "energy_above_that_mixture_meV_per_atom": 83}, "structure": {"cell": {"a": 4.006, "b": 2.998, "c": 5.326, "beta": 99.91}, "sites": [["Ni", "2e", 0.1752, 0.25, 0.154], ["Pd", "2e", 0.2769, 0.25, 0.6476], ["B", "2e", 0.6406, 0.25, 0.0356]], "relaxed_in": "r²SCAN", "before_relaxation": {"source": "a calculated one from the Alexandria database", "space_group": "P2_1/m", "cell": {"a": 4.038, "b": 3.009, "c": 5.418, "beta": 100.09}, "sites": [["Ni", "2e", 0.1744, 0.25, 0.1545], ["Pd", "2e", 0.2784, 0.25, 0.6479], ["B", "2e", 0.638, 0.25, 0.036]]}}, "notes_on_the_results": {"notes": ["The formation energy is relative to ferromagnetic fcc Ni, fcc Pd (ferromagnetic in r²SCAN, unlike the real metal; the moments lower that metal by about 10 meV per Pd atom) and α-rhombohedral B.", "No lower state came from starting with parallel or opposed spins."]}, "run_times": {"relaxation_and_ground_state": ["The learned potential PET-OMat, first guess at the structure, which DFT may not use (6 atoms): 7 s on 4 vCPUs (Intel Xeon).", "r²SCAN single point, 9 runs (6 atoms): from 10 s (504 k-points, light settings) to 32 s (504 k-points, spin-polarised, light settings) on 4 vCPUs (Intel Xeon), summing to 2.8 min.", "r²SCAN single point, 4 runs (12 atoms, spin-polarised, light settings): from 6 s to 13 s (both of those: 252 k-points) on 16 vCPUs, summing to 41 s.", "r²SCAN relaxation (6 atoms, 600 k-points, 7 steps): 13 s on 16 vCPUs (Intel Xeon).", "r²SCAN single point with band energies (6 atoms, 672 k-points, bands at 886 k-points): 13 s on 16 vCPUs (Intel Xeon).", "Together these used 29 vCPU-minutes."]}}